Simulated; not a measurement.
{"series": "Monolayers of SnS's type, with Sn and S above, X and S below", "what_changes": "the element X", "about": "These values are gathered from the members' own records, and the series may have further members that aren't given here. A pair of members is compared in the methods that have both. The methods disagree on it if two put it in opposite orders, each by more than any stated margin, and it's otherwise too close to tell if one is within that margin. Signs are counted likewise. A percentage is null where the mean size is within the margin. Agreement between methods doesn't show that they're right.", "quantities": [{"quantity": "the size of the polarisation along x, in pC/m", "methods_and_checks": ["Plane-wave PAW DFT in VASP, for free-standing layers with static nuclei, each in its method's own structure. Any values in HSE06 or the RPA are instead single points on the r²SCAN+rVV10 structures. Each layer's type of structure is assumed, and it may never have been made in that form. The layer has two puckered planes, in a rectangular cell of 4 atoms. Its polar shift is the metals' along x (armchair), against the chalcogens that they face across the layer. The barrier is the top of the path over the polar form, with that form's lattice held. A free lattice could instead turn its polar axis by way of the form with the shift along the diagonal, which lies far lower. Polarisations, energies and gaps weren't checked against measurements. r²SCAN+rVV10's polar displacements are 21% off those measured in bulk crystals."], "members": [{"member": "PbSnS₂ (Sn and S above, Pb and S below)", "note": "Its own record lists a doubt.", "r²SCAN+rVV10": 214.0, "r²SCAN": 249.0, "PBEsol": 108.0, "LDA": 94.0, "HSE06": 213.0}, {"member": "SnS", "r²SCAN+rVV10": 343.0, "r²SCAN": 385.0, "PBEsol": 138.0, "LDA": 113.0, "HSE06": 341.0}], "agreement": {"margin": 2.0, "all methods": {"on_each_member's_sign": {"agree": 2, "disagree": 0}, "on_each_pair's_order": {"agree": 1, "disagree": 0}}, "r²SCAN against r²SCAN+rVV10": {"on_each_member's_sign": {"agree": 2, "disagree": 0}, "on_each_pair's_order": {"agree": 1, "disagree": 0}, "mean_difference": 38.5, "mean_absolute_difference_as_percent_of_the_mean_size": 13.8, "mean_absolute_difference_in_changes_between_members_as_percent_of_their_mean_size": 5.4}, "PBEsol against r²SCAN+rVV10": {"on_each_member's_sign": {"agree": 2, "disagree": 0}, "on_each_pair's_order": {"agree": 1, "disagree": 0}, "mean_difference": -156.0, "mean_absolute_difference_as_percent_of_the_mean_size": 55.8, "mean_absolute_difference_in_changes_between_members_as_percent_of_their_mean_size": 76.7}, "LDA against r²SCAN+rVV10": {"on_each_member's_sign": {"agree": 2, "disagree": 0}, "on_each_pair's_order": {"agree": 1, "disagree": 0}, "mean_difference": -175.0, "mean_absolute_difference_as_percent_of_the_mean_size": 62.8, "mean_absolute_difference_in_changes_between_members_as_percent_of_their_mean_size": 85.3}, "HSE06 against r²SCAN+rVV10": {"on_each_member's_sign": {"agree": 2, "disagree": 0}, "on_each_pair's_order": {"agree": 1, "disagree": 0}, "mean_difference": -1.5, "mean_absolute_difference_as_percent_of_the_mean_size": 0.5, "mean_absolute_difference_in_changes_between_members_as_percent_of_their_mean_size": 0.8}}}, {"quantity": "the barrier to uniform reversal with the lattice held, in meV per cell", "methods_and_checks": ["Plane-wave PAW DFT in VASP, for free-standing layers with static nuclei, each in its method's own structure. Any values in HSE06 or the RPA are instead single points on the r²SCAN+rVV10 structures. Each layer's type of structure is assumed, and it may never have been made in that form. The layer has two puckered planes, in a rectangular cell of 4 atoms. Its polar shift is the metals' along x (armchair), against the chalcogens that they face across the layer. The barrier is the top of the path over the polar form, with that form's lattice held. A free lattice could instead turn its polar axis by way of the form with the shift along the diagonal, which lies far lower. Polarisations, energies and gaps weren't checked against measurements. r²SCAN+rVV10's polar displacements are 21% off those measured in bulk crystals."], "members": [{"member": "PbSnS₂ (Sn and S above, Pb and S below)", "note": "Its own record lists a doubt.", "r²SCAN+rVV10": 23.63, "r²SCAN": 42.17, "LDA": 1.0, "HSE06": 23.64}, {"member": "SnS", "r²SCAN+rVV10": 95.31, "r²SCAN": 163.43, "PBEsol": 2.04, "LDA": 0.76, "HSE06": 88.84, "RPA@PBEsol": 91.54}], "agreement": {"margin": 0.5, "all methods": {"on_each_member's_sign": {"agree": 2, "disagree": 0}, "on_each_pair's_order": {"agree": 0, "disagree": 0, "too_close_to_tell": 1}}, "r²SCAN against r²SCAN+rVV10": {"on_each_member's_sign": {"agree": 2, "disagree": 0}, "on_each_pair's_order": {"agree": 1, "disagree": 0}, "mean_difference": 43.3, "mean_absolute_difference_as_percent_of_the_mean_size": 72.9, "mean_absolute_difference_in_changes_between_members_as_percent_of_their_mean_size": 69.2}, "LDA against r²SCAN+rVV10": {"on_each_member's_sign": {"agree": 2, "disagree": 0}, "on_each_pair's_order": {"agree": 0, "disagree": 0, "too_close_to_tell": 1}, "mean_difference": -58.6, "mean_absolute_difference_as_percent_of_the_mean_size": 98.5, "mean_absolute_difference_in_changes_between_members_as_percent_of_their_mean_size": 100.3}, "HSE06 against r²SCAN+rVV10": {"on_each_member's_sign": {"agree": 2, "disagree": 0}, "on_each_pair's_order": {"agree": 1, "disagree": 0}, "mean_difference": -3.23, "mean_absolute_difference_as_percent_of_the_mean_size": 5.4, "mean_absolute_difference_in_changes_between_members_as_percent_of_their_mean_size": 9.0}}}, {"quantity": "the energy with no polar shift over the polar form's, on that form's lattice, in meV per cell", "methods_and_checks": ["Plane-wave PAW DFT in VASP, for free-standing layers with static nuclei, each in its method's own structure. Any values in HSE06 or the RPA are instead single points on the r²SCAN+rVV10 structures. Each layer's type of structure is assumed, and it may never have been made in that form. The layer has two puckered planes, in a rectangular cell of 4 atoms. Its polar shift is the metals' along x (armchair), against the chalcogens that they face across the layer. The barrier is the top of the path over the polar form, with that form's lattice held. A free lattice could instead turn its polar axis by way of the form with the shift along the diagonal, which lies far lower. Polarisations, energies and gaps weren't checked against measurements. r²SCAN+rVV10's polar displacements are 21% off those measured in bulk crystals."], "members": [{"member": "PbSnS₂ (Sn and S above, Pb and S below)", "note": "Its own record lists a doubt.", "r²SCAN+rVV10": 36.0, "r²SCAN": 59.9, "PBEsol": 2.97, "LDA": 1.41, "HSE06": 35.42}, {"member": "SnS", "r²SCAN+rVV10": 124.56, "r²SCAN": 232.14, "PBEsol": 2.2, "LDA": 0.85, "HSE06": 116.41}], "agreement": {"margin": 0.5, "all methods": {"on_each_member's_sign": {"agree": 2, "disagree": 0}, "on_each_pair's_order": {"agree": 0, "disagree": 1}}, "r²SCAN against r²SCAN+rVV10": {"on_each_member's_sign": {"agree": 2, "disagree": 0}, "on_each_pair's_order": {"agree": 1, "disagree": 0}, "mean_difference": 65.7, "mean_absolute_difference_as_percent_of_the_mean_size": 81.9, "mean_absolute_difference_in_changes_between_members_as_percent_of_their_mean_size": 94.5}, "PBEsol against r²SCAN+rVV10": {"on_each_member's_sign": {"agree": 2, "disagree": 0}, "on_each_pair's_order": {"agree": 0, "disagree": 1}, "mean_difference": -77.7, "mean_absolute_difference_as_percent_of_the_mean_size": 96.8, "mean_absolute_difference_in_changes_between_members_as_percent_of_their_mean_size": 100.9}, "LDA against r²SCAN+rVV10": {"on_each_member's_sign": {"agree": 2, "disagree": 0}, "on_each_pair's_order": {"agree": 0, "disagree": 1}, "mean_difference": -79.2, "mean_absolute_difference_as_percent_of_the_mean_size": 98.6, "mean_absolute_difference_in_changes_between_members_as_percent_of_their_mean_size": 100.6}, "HSE06 against r²SCAN+rVV10": {"on_each_member's_sign": {"agree": 2, "disagree": 0}, "on_each_pair's_order": {"agree": 1, "disagree": 0}, "mean_difference": -4.37, "mean_absolute_difference_as_percent_of_the_mean_size": 5.4, "mean_absolute_difference_in_changes_between_members_as_percent_of_their_mean_size": 8.5}}}, {"quantity": "the polar shift along x, in Å", "methods_and_checks": ["Plane-wave PAW DFT in VASP, for free-standing layers with static nuclei, each in its method's own structure. Any values in HSE06 or the RPA are instead single points on the r²SCAN+rVV10 structures. Each layer's type of structure is assumed, and it may never have been made in that form. The layer has two puckered planes, in a rectangular cell of 4 atoms. Its polar shift is the metals' along x (armchair), against the chalcogens that they face across the layer. The barrier is the top of the path over the polar form, with that form's lattice held. A free lattice could instead turn its polar axis by way of the form with the shift along the diagonal, which lies far lower. Polarisations, energies and gaps weren't checked against measurements. r²SCAN+rVV10's polar displacements are 21% off those measured in bulk crystals."], "members": [{"member": "PbSnS₂ (Sn and S above, Pb and S below)", "note": "Its own record lists a doubt.", "r²SCAN+rVV10": 0.263, "r²SCAN": 0.319, "PBEsol": 0.12, "LDA": 0.099}, {"member": "SnS", "r²SCAN+rVV10": 0.427, "r²SCAN": 0.511, "PBEsol": 0.146, "LDA": 0.115}], "agreement": {"margin": 0.01, "all methods": {"on_each_member's_sign": {"agree": 2, "disagree": 0}, "on_each_pair's_order": {"agree": 1, "disagree": 0}}, "r²SCAN against r²SCAN+rVV10": {"on_each_member's_sign": {"agree": 2, "disagree": 0}, "on_each_pair's_order": {"agree": 1, "disagree": 0}, "mean_difference": 0.07, "mean_absolute_difference_as_percent_of_the_mean_size": 20.3, "mean_absolute_difference_in_changes_between_members_as_percent_of_their_mean_size": 17.1}, "PBEsol against r²SCAN+rVV10": {"on_each_member's_sign": {"agree": 2, "disagree": 0}, "on_each_pair's_order": {"agree": 1, "disagree": 0}, "mean_difference": -0.212, "mean_absolute_difference_as_percent_of_the_mean_size": 61.4, "mean_absolute_difference_in_changes_between_members_as_percent_of_their_mean_size": 84.1}, "LDA against r²SCAN+rVV10": {"on_each_member's_sign": {"agree": 2, "disagree": 0}, "on_each_pair's_order": {"agree": 1, "disagree": 0}, "mean_difference": -0.238, "mean_absolute_difference_as_percent_of_the_mean_size": 69.0, "mean_absolute_difference_in_changes_between_members_as_percent_of_their_mean_size": 90.2}}}, {"quantity": "the gap, in eV", "methods_and_checks": ["Plane-wave PAW DFT in VASP, for free-standing layers with static nuclei, each in its method's own structure. Any values in HSE06 or the RPA are instead single points on the r²SCAN+rVV10 structures. Each layer's type of structure is assumed, and it may never have been made in that form. The layer has two puckered planes, in a rectangular cell of 4 atoms. Its polar shift is the metals' along x (armchair), against the chalcogens that they face across the layer. The barrier is the top of the path over the polar form, with that form's lattice held. A free lattice could instead turn its polar axis by way of the form with the shift along the diagonal, which lies far lower. Polarisations, energies and gaps weren't checked against measurements. r²SCAN+rVV10's polar displacements are 21% off those measured in bulk crystals."], "members": [{"member": "PbSnS₂ (Sn and S above, Pb and S below)", "note": "Its own record lists a doubt.", "r²SCAN+rVV10": 1.783, "r²SCAN": 1.86, "PBEsol": 1.277, "LDA": 1.246, "HSE06": 2.093}, {"member": "SnS", "r²SCAN+rVV10": 1.862, "r²SCAN": 1.914, "PBEsol": 1.243, "PBEsol with spin–orbit coupling": 1.178, "LDA": 1.174, "HSE06": 2.206}], "agreement": {"margin": 0.02, "all methods": {"on_each_member's_sign": {"agree": 2, "disagree": 0}, "on_each_pair's_order": {"agree": 0, "disagree": 1}}, "r²SCAN against r²SCAN+rVV10": {"on_each_member's_sign": {"agree": 2, "disagree": 0}, "on_each_pair's_order": {"agree": 1, "disagree": 0}, "mean_difference": 0.0645, "mean_absolute_difference_as_percent_of_the_mean_size": 3.5, "mean_absolute_difference_in_changes_between_members_as_percent_of_their_mean_size": 31.6}, "PBEsol against r²SCAN+rVV10": {"on_each_member's_sign": {"agree": 2, "disagree": 0}, "on_each_pair's_order": {"agree": 0, "disagree": 1}, "mean_difference": -0.562, "mean_absolute_difference_as_percent_of_the_mean_size": 30.9, "mean_absolute_difference_in_changes_between_members_as_percent_of_their_mean_size": 143.0}, "LDA against r²SCAN+rVV10": {"on_each_member's_sign": {"agree": 2, "disagree": 0}, "on_each_pair's_order": {"agree": 0, "disagree": 1}, "mean_difference": -0.613, "mean_absolute_difference_as_percent_of_the_mean_size": 33.6, "mean_absolute_difference_in_changes_between_members_as_percent_of_their_mean_size": 191.1}, "HSE06 against r²SCAN+rVV10": {"on_each_member's_sign": {"agree": 2, "disagree": 0}, "on_each_pair's_order": {"agree": 1, "disagree": 0}, "mean_difference": 0.327, "mean_absolute_difference_as_percent_of_the_mean_size": 17.9, "mean_absolute_difference_in_changes_between_members_as_percent_of_their_mean_size": 43.0}}}]}